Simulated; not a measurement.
{"formula": "Ba2SrCaSb2O", "space_group": "Immm", "property": "Seebeck coefficient against doping and temperature", "of": {"carriers": "electrons"}, "method": {"name": "Boltzmann equation at a constant relaxation time, on r²SCAN's bands with spin–orbit coupling and without rVV10", "program": "The DFT code and BoltzTraP2 26.3.1", "known_error": "In our tests on 18 doped crystals with gaps under 1 eV in r²SCAN, it missed 76 measured coefficients by 24 μV/K in the median, and nine in ten by under 100. Our checks add no k-points between the lines that a note describes, so a value can occasionally be off by several times what they show, above all where many bands cross near an edge, as in a supercell."}, "notes": ["Each mass is that of one parabolic band with as many electrons and the same conductivity or Seebeck coefficient. Those are of the electrons alone, and count the undoped crystal's own among them.", "The values without an axis are for grains of all orientations side by side.", "While one sign of carrier conducts, the coefficient depends on how the relaxation time changes with energy, and not on its length. The second set of values has scattering in proportion to the density of states, which in doped crystals missed measurements by more, nearly always falling short, and sometimes had the wrong sign.", "The highest power factor is sought among the dopings of 10¹⁷ to 10²¹ per cm³ that give the coefficient the carriers' own sign, and leave the Fermi level within 0.5 eV of the gap.", "Doping only moves the Fermi level in the static crystal's bands, which is crude at 10²¹ per cm³. Phonon drag and polarons are left out, and whether the crystal can be so doped or so heated isn't calculated.", "The remaining notes are on the crystal's structure and ground state.", "Without spin–orbit coupling, a narrow gap in r²SCAN+rVV10 of a compound of Sb, Te, Hg or Tl can be too wide as well as too narrow.", "With spin–orbit coupling a gap in r²SCAN+rVV10 is usually too narrow, so it needn't be nearer the real one than the gap without."], "caution": "Some of these results are doubtful; see the notes after them.", "values": {"net_doping_per_cm3": [1e+18, 1e+19, 1e+20, 1e+21], "seebeck_coefficient_microvolt_per_K": {"300 K": [-324, -146, -43, null], "600 K": [-414, -229, -85, null], "900 K": [-226, -280, -124, null]}, "seebeck_coefficient_with_scattering_by_density_of_states_microvolt_per_K": {"300 K": [-272, -99, -10, null], "600 K": [-355, -169, -30, null], "900 K": [-265, -215, -56, null]}, "seebeck_coefficient_by_axis_microvolt_per_K": {"a": {"300 K": [-322, -144, -42, null], "600 K": [-409, -227, -84, null], "900 K": [-158, -276, -124, null]}, "b": {"300 K": [-325, -146, -46, null], "600 K": [-418, -232, -90, null], "900 K": [-287, -287, -129, null]}, "c": {"300 K": [-330, -152, -38, null], "600 K": [-420, -229, -59, null], "900 K": [-374, -267, -81, null]}}, "conductivity_over_relaxation_time_1e18_per_ohm_m_s": {"300 K": [0.13, 1.2, 8.8, null], "600 K": [0.11, 1.1, 8.3, null], "900 K": [0.19, 0.95, 7.6, null]}, "conductivity_over_relaxation_time_by_axis_1e18_per_ohm_m_s": {"a": {"300 K": [0.19, 1.8, 12, null], "600 K": [0.16, 1.5, 11, null], "900 K": [0.29, 1.3, 11, null]}, "b": {"300 K": [0.18, 1.7, 12, null], "600 K": [0.15, 1.5, 12, null], "900 K": [0.24, 1.3, 11, null]}, "c": {"300 K": [0.027, 0.26, 2.0, null], "600 K": [0.024, 0.23, 1.8, null], "900 K": [0.033, 0.2, 1.4, null]}}, "undoped_seebeck_coefficient_microvolt_per_K": {"300 K": -58, "600 K": -39, "900 K": -42}, "undoped_seebeck_coefficient_with_scattering_by_density_of_states_microvolt_per_K": {"300 K": -365, "600 K": -223, "900 K": -165}, "undoped_seebeck_coefficient_by_axis_microvolt_per_K": {"a": {"300 K": 113, "600 K": 77, "900 K": 50}, "b": {"300 K": -242, "600 K": -160, "900 K": -135}, "c": {"300 K": -528, "600 K": -411, "900 K": -331}}, "undoped_conductivity_over_relaxation_time_1e18_per_ohm_m_s": {"300 K": 2.4e-05, "600 K": 0.015, "900 K": 0.16}, "undoped_conductivity_over_relaxation_time_by_axis_1e18_per_ohm_m_s": {"a": {"300 K": 4.1e-05, "600 K": 0.025, "900 K": 0.26}, "b": {"300 K": 2.9e-05, "600 K": 0.017, "900 K": 0.19}, "c": {"300 K": 3.7e-06, "600 K": 0.0021, "900 K": 0.021}}, "undoped_carriers_of_each_sign_per_cm3": {"300 K": 100000000000000.0, "600 K": 7.2e+16, "900 K": 9.1e+17}, "fermi_level_above_the_conduction_band_bottom_eV": {"300 K": [-0.03, 0.05, 0.23, null], "600 K": [-0.12, 0.01, 0.22, null], "900 K": [-0.21, -0.06, 0.19, null]}, "conductivity_mass_in_electron_masses": {"300 K": [0.22, 0.23, 0.32, null], "600 K": [0.25, 0.26, 0.34, null], "900 K": [0.29, 0.3, 0.37, null]}, "seebeck_mass_in_electron_masses": {"300 K": [0.27, 0.27, 0.31, null], "600 K": [0.28, 0.29, 0.32, null], "900 K": [0.3, 0.31, 0.34, null]}, "highest_power_factor_over_relaxation_time_1e10_W_per_m_K2_s": {"300 K": 2.6, "600 K": 6.8, "900 K": 12}, "doping_at_that_power_factor_per_cm3": {"300 K": 1e+19, "600 K": 3e+19, "900 K": 7e+19}, "seebeck_coefficient_at_that_power_factor_microvolt_per_K": {"300 K": -136, "600 K": -142, "900 K": -142}, "gap_of_these_bands_eV": 0.56}, "structure": {"cell": {"a": 4.924, "b": 5.021, "c": 17.775}, "sites": [["Ba", "4i", 0, 0, 0.3338], ["Sr", "2b", 0, 0.5, 0.5], ["Ca", "2d", 0.5, 0, 0.5], ["Sb", "4i", 0, 0, 0.1302], ["O", "2c", 0.5, 0.5, 0]], "relaxed_in": "r²SCAN+rVV10", "starting_structure": "a calculated one from the Open Quantum Materials Database"}, "ground_state": {"method": "r²SCAN+rVV10", "program": "dft", "energy_above_hull_meV_per_atom": 9, "magnetic_order": "none"}, "notes_on_the_results": {"notes": ["The undoped crystal's own electrons and holes change the coefficient by 10 μV/K or more up to 10¹⁸ per cm³ at 900 K, and the second set's often at heavier doping and lower temperature too. Those values hang on the gap, and on giving electrons and holes the same relaxation time. r²SCAN usually makes a gap too narrow. HSE06 gives these bands a gap of 0.76 eV.", "The bands have a gap of 0.56 eV, against a gap of 0.68 eV without spin–orbit coupling.", "Within 0.3 eV of their bottom, the conduction bands have minima at the zone-boundary point k = (0, 0, 1) (one valley). Here k is in the reciprocal axes of the conventional cell. Valleys with a barrier of under 15 meV between them count as one. Where two bands cross, the interpolation can make the crossing look like a valley.", "The sums count the calculated bands' states within 1.2 eV of the band edges, with BoltzTraP2's limit on the Fermi function's argument (fd._FD_XMAX) set to 60. For the second set, our script finds the mean squared velocity at each energy in bins of 0.005 meV, on up to eight randomly shifted k-meshes.", "BoltzTraP2 interpolated the bands from 201 k-points that symmetry leaves distinct, and misses further points near the edges by about 1 meV. The crystal's lattice planes lie up to 8.9 Å apart, so each k-point near a band edge was put on a line of 16 across the zone, at right angles to those planes. As a check, the sums were repeated with lines of half as many, and with a Fourier series that is smoother from one line to the next, each time with other random shifts. That changes the given tables of Seebeck coefficients and conductivities by 1% or less, with a coefficient's size taken as at least 86 μV/K and at most 500.", "The undoped values hang on the gap, and the coefficient above all on the assumption that electrons and holes have the same relaxation time. At 300 and 600 K they hold only for a perfect crystal, since a real one's defects can outnumber so few carriers.", "A null Seebeck coefficient at one doping is where the Fermi level would lie over 0.5 eV beyond the gap, which wasn't calculated."]}, "run_times": {"this_property": ["r²SCAN single point, 2 runs (7 atoms): 9 s (48 k-points) and 17 s (240 k-points) on 4 vCPUs (AMD EPYC).", "r²SCAN single point with band energies, 2 runs (7 atoms, 100 k-points): 12 s (bands at 4 k-points) and 22 s (bands at 98 k-points) on 4 vCPUs (AMD EPYC).", "r²SCAN+SOC single point with band energies, 4 runs (7 atoms, 120 k-points): from 11 s (bands at 22 k-points) to 13 s (bands at 32 k-points) on 16 vCPUs, summing to 48 s.", "r²SCAN+SOC single point with band energies (7 atoms, 120 k-points, bands at 115 k-points): 93 s on 4 vCPUs (Intel Xeon).", "BoltzTraP2, band interpolation and Boltzmann transport, 3 runs (7 atoms, 7 bands): from 18 s to 30 s (both of those: 201 irreducible k-points) on 4 vCPUs (AMD EPYC), summing to 71 s.", "BoltzTraP2, band interpolation and search for valleys (7 atoms, 7 bands, 92 irreducible k-points): 6 s on 4 vCPUs (Intel Xeon).", "Together these used 28 vCPU-minutes."]}}